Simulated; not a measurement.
{"formula": "Pd7As2Se2", "space_group": "C2/m", "property": "relaxed structure and formation energy", "method": {"name": "r²SCAN", "program": "dft", "known_error": "On compounds other than oxides and halides in our tests, it missed measured formation enthalpies by 0.06 eV per atom and volumes by 1.6% on average. Its competing phases and elements may have used any of our builds. Put on one zero, their energies agreed within 0.13 meV per atom in nine of ten, but about one magnetic run in fifty ended in another state."}, "notes": ["A learned potential took the relaxation's first steps, and DFT finished it. No distortion of lower symmetry was looked for, except any that an order of spins or orbitals brings, so the crystal may be unstable against one.", "The hull is built from a list of measured and predicted phases of these elements, in the same method. Most of those were relaxed by a learned potential and then loosely by DFT, which in a few left the potential's cell as it was.", "In our tests the cohesive energies of 22 transition metals missed by 0.4 eV per atom on average, and a compound carries its elements' errors in proportion.", "The states at the Fermi level are averaged over about 0.1 eV.", "A label such as Pd1 counts that element's sites, in the structure's order.", "Our list of phases has no other structure of this formula, so none was compared."], "structure": {"cell": {"a": 7.563, "b": 9.887, "c": 5.518, "beta": 111.94}, "sites": [["Pd", "2a", 0, 0, 0], ["Pd", "4i", 0.4094, 0, 0.2099], ["Pd", "8j", 0.1782, 0.2594, 0.2035], ["As", "4h", 0, 0.3054, 0.5], ["Se", "4i", 0.1945, 0, 0.7447]], "relaxed_in": "r²SCAN", "before_relaxation": {"source": "a calculated one from the Alexandria database", "space_group": "C2/m", "cell": {"a": 7.674, "b": 9.921, "c": 5.512, "beta": 111.86}, "sites": [["Pd", "2a", 0, 0, 0], ["Pd", "4i", 0.4082, 0, 0.2039], ["Pd", "8j", 0.1784, 0.2596, 0.2038], ["As", "4h", 0, 0.3053, 0.5], ["Se", "4i", 0.1899, 0, 0.7352]]}}, "values": {"formation_energy_eV_per_atom": -0.273, "energy_above_hull_meV_per_atom": 108, "cohesive_energy_eV_per_atom": 3.86, "band_gap_eV": 0.0, "states_at_fermi_level_per_eV_per_atom": 0.38, "unenhanced_sommerfeld_coefficient_mJ_per_K2_per_mol_of_atoms": 0.88, "density_g_per_cm3": 9.13, "volume_Å3_per_atom": 17.4, "magnetic_order": "none", "dimensions_of_bonding": 3, "is_polar": false, "nearest_neighbours_Å": {"Pd–Se": 2.39, "Pd–As": 2.43}, "neighbours": {"Pd1": "2 Se at 2.39 Å (180° apart) and 6 Pd (2 at 2.87 and 4 at 2.92 Å)", "Pd2": "2 As at 2.43 Å, 2 Se at 2.47 and 2.91 Å and 9 Pd at 2.87 to 3.19 Å", "Pd3": "2 As at 2.46 and 2.52 Å, 1 Se at 2.54 Å and 7 Pd at 2.79 to 3.19 Å", "As": "6 Pd (2 at 2.43, 2 at 2.46 and 2 at 2.52 Å)", "Se": "5 Pd (4 at 2.39 to 2.54 and 1 at 2.91 Å)"}, "lowest_mixture_of_other_formulas": [{"formula": "Pd5As2", "space_group": "P6_3", "share_of_atoms": 0.636, "formation_energy_eV_per_atom": -0.376, "structure_is_by_analogy": true}, {"formula": "PdSe", "space_group": "P4_2/m", "share_of_atoms": 0.364, "formation_energy_eV_per_atom": -0.389, "structure_is_from": "the Materials Project"}], "energy_above_that_mixture_meV_per_atom": 108}, "notes_on_the_results": {"notes": ["Through its 2 Se, Pd1 shares corners with 8 Pd (Pd–Se–Pd 72 to 142°). Through its 2 As and 2 Se, Pd2 shares edges with 4 Pd, and corners with 10 Pd (Pd–Se/As–Pd 72 to 142°). Through its 2 As and 1 Se, Pd3 shares edges with 2 Pd, and corners with 10 Pd (Pd–As/Se–Pd 79 to 159°).", "The formation energy is relative to fcc Pd (ferromagnetic in r²SCAN, unlike the real metal; the moments lower that metal by about 10 meV per Pd atom), black As (not its usual form) and trigonal Se.", "No lower state came from starting with parallel spins."]}, "run_times": {"relaxation_and_ground_state": ["The learned potential PET-MAD, first guess at the structure, which DFT may not use (11 atoms): 18 s on 4 vCPUs (Intel Xeon).", "r²SCAN single point, 2 runs (11 atoms): 20 s (175 k-points, light settings) and 26 s (60 k-points, spin-polarised) on 4 vCPUs (Intel Xeon).", "r²SCAN single point, 3 runs (11 atoms): from 5 s (175 k-points, spin-polarised, light settings) to 21 s (490 k-points) on 16 vCPUs, summing to 33 s.", "r²SCAN relaxation (11 atoms, 192 k-points, 7 steps): 23 s on 16 vCPUs (Intel Xeon).", "r²SCAN single point with band energies (11 atoms, 252 k-points, bands at 323 k-points): 14 s on 16 vCPUs (AMD EPYC).", "Together these used 23 vCPU-minutes."]}}